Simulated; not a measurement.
{"formula": "C4H9NOS2", "space_group": "P-1", "property": "band gap", "method": {"name": "HSE06, without phonons or spin–orbit coupling, but for the values that name the coupling", "program": "dft", "known_error": "In our tests on crystals of molecules or rare-gas atoms, HSE06's gap was 2 to 4.6 eV narrower than our G₀W₀'s and 3.8 narrower than one measured band gap, though 0.3 above one edge of absorption."}, "notes": ["HSE06's band edges were sought on its k-mesh, at points where the ground state's bands lie at or near their edges, and where its own levels pointed to a narrower gap. So a place that symmetry doesn't fix is usually taken from those bands, and is only rough.", "Coordinates of k are in the reciprocal axes of the conventional cell."], "values": {"band_gap_eV": 5.67, "gap_type": "indirect", "valence_top_at": "near k = (−0.19, 0.33, 0.02)", "conduction_bottom_at": "near k = (0.19, 0.33, 0.06)", "least_direct_gap_eV": 5.71, "least_direct_gap_at": "near k = (−0.24, 0.17, 0.15)", "band_gap_with_spin_orbit_eV": 5.68}, "structure": {"cell": {"a": 6.489, "b": 6.746, "c": 8.058, "alpha": 110.41, "beta": 94.05, "gamma": 94}, "sites": [["C", "2i", 0.0537, 0.4159, 0.2233], ["C", "2i", 0.1938, 0.2183, 0.4537], ["C", "2i", 0.2253, 0.3781, 0.1007], ["C", "2i", 0.4181, 0.0835, 0.2125], ["H", "2i", 0.0868, 0.5563, 0.845], ["H", "2i", 0.0983, 0.5563, 0.3423], ["H", "2i", 0.1366, 0.1699, 0.5592], ["H", "2i", 0.1797, 0.2429, 0.9773], ["H", "2i", 0.2556, 0.3853, 0.5094], ["H", "2i", 0.2595, 0.5208, 0.0684], ["H", "2i", 0.2922, 0.9949, 0.1097], ["H", "2i", 0.4067, 0.8479, 0.4477], ["H", "2i", 0.4431, 0.9999, 0.8127], ["O", "2i", 0.3008, 0.8741, 0.3648], ["N", "2i", 0.3635, 0.0922, 0.388], ["S", "2i", 0.0293, 0.8013, 0.7047], ["S", "2i", 0.4744, 0.342, 0.198]], "relaxed_in": "r²SCAN+rVV10", "starting_structure": "a measured one from the Crystallography Open Database"}, "ground_state": {"method": "r²SCAN+rVV10", "program": "dft", "energy_above_hull_meV_per_atom": 254, "band_gap_eV": 4.6, "magnetic_order": "none"}, "notes_on_the_results": {"notes": ["The gap with spin–orbit coupling is HSE06's, plus the 0.01 eV that the coupling adds to the gap in r²SCAN on this structure.", "The remaining notes are on the crystal's structure and ground state.", "Its volume ends 6% smaller than in the measured structure from which it began. The calculation leaves out thermal and zero-point expansion.", "The crystal's relaxation began in space group P1 with 34 atoms in the primitive cell, and ended within 0.03 Å of the higher symmetry of space group P-1."]}, "run_times": {"this_property": ["HSE06 single point with band energies (34 atoms, 18 k-points, bands at 11 k-points): 24 s on 16 vCPUs (AMD EPYC).", "r²SCAN single point, 2 runs (34 atoms): 8 s (36 k-points) and 17 s (120 k-points) on 16 vCPUs (AMD EPYC).", "r²SCAN single point with band energies, 3 runs (34 atoms, 36 k-points): from 12 s (bands at 46 k-points) to 23 s (bands at 118 k-points) on 16 vCPUs (AMD EPYC), summing to 48 s.", "r²SCAN+SOC single point with band energies (34 atoms, 36 k-points, with a search for the band edges over many further k-points): 19 s on 16 vCPUs (AMD EPYC).", "Together these used 31 vCPU-minutes.", "Of these, the runs added for a study of the band edges with spin–orbit coupling (methods run: r²SCAN, r²SCAN+SOC) used 25 vCPU-minutes.", "A calculation may also rest on runs that weren't added for it."]}}